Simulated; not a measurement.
{"title": "the dangling bond of (*Ge)₃Ge• taking F from CH₃F, on Ge(111), with one H on each top Ge atom", "sort": "a dangling bond's halogenation", "process": "chemical etching, by neutral molecules or atoms in a vacuum, with no ions, light or solvent", "equation": "(*Ge)₃Ge• + CH₃F(g) → (*Ge)₃GeF + CH₃(g)", "notation": "A star marks an atom that is bound to the rest of the solid, a dot a dangling bond, and (g) one molecule or atom in the gas.", "surface": "Ge(111), with one H on each top Ge atom. On the reacting Ge atom, H was taken off, which leaves a dangling bond.", "molecules": ["CH₃F, fluoromethane"], "series": [{"series": "A dangling bond takes a halogen from a molecule (the surface: Ge(111), with one H on each top Ge atom; the site: 1; the atom's end groups: none; the atom's bonds to the solid: 3)", "what_changes": "the etchant", "here": "CH₃F"}, {"series": "A dangling bond takes a halogen from a molecule (the etchant: CH₃F; the atom's end groups: none; the atom's bonds to the solid: 3)", "what_changes": "the surface and its site", "here": "Ge(111), with one H on each top Ge atom; site 1; (*Ge)₃Ge"}], "method": {"slab": "The slab was cut from the bulk crystal, with 3 bilayers and an H-capped back. The lowest bilayer and its H are held. For this record DFT relaxed all but the 27 held atoms of the slab's 71 (Ge₅₄H₁₇), in a periodic cell of 12.00 by 12.00 Å at 120° (1.25 nm²) that is 27.5 Å high. The cell's sides and the held atoms' places were set beforehand, with our DFT code, another plane-wave PAW code.", "dft": "Plane-wave PAW DFT in VASP 6.6.1, with a cutoff of 500 eV, a 2×2 mesh of k-points shifted from Γ by 0.5 and 0.5 of a step, Gaussian smearing of 0.01 eV and a dipole correction. Each gas is one molecule in a box, at the same cutoff. The PAW datasets are VASP's C_GW_new, F_GW_new, Ge_GW, Ge_d and H_GW, whose projectors are applied in real space on slabs. Of an element's two, the one with the d shell as valence is for its atoms in the bonds that the search named, those that leave, those bound to N, O or F before the step, and a gas's. Structures were converged on r²SCAN+rVV10's own forces, to 0.045 eV/Å unless a doubt says otherwise, by our optimiser, in which a learned potential only chooses the next point. Each energy is then a single point from a fresh start, with its total moment held at a whole number. Where a closed shell on a slab had orbitals that polarise easily, or a narrow gap, a start with opposed moments was tried too, and a triplet if that won, if the gap was narrow or, in r²SCAN+rVV10, if one atom had filled and empty levels close together. A molecule with a small gap was tried at other total moments. Other methods began from r²SCAN+rVV10's moments, and on a slab kept an open shell's total. The lowest state is given, and that search can miss a lower one. The values in HSE06-D3(BJ), rev-vdW-DF2 and RPBE are such single points on r²SCAN+rVV10's structures, and not those methods' own minima or saddles. RPBE has no dispersion term, so can put a state that dispersion binds, as it does a large adsorbed molecule, far too high. Short launches in RPBE start each run, seed its spins, and print the charges of r²SCAN+rVV10's orbitals, which they then hold still. Their energies and forces, of which VASP can warn, aren't used. HSE06's exact exchange is on VASP's coarser grid (PRECFOCK = Fast), which by an estimate puts about 1% of such cases off by 0.02 to 0.05 eV, or over 10% of a small value.", "search": "Paths were searched with the potential PET-MAD (PET-MAD-S 1.6, learned from r²SCAN without spin), with D3(BJ) added. From 1 choice of reacting atoms it relaxed 105 poses with the bonds half made, tried to climb from 11 of them to saddles, and drove the bonds from 26 other starts, and found 1 path. 3 of the lowest paths were then tried in DFT. The record gives one that runs downhill from the gas if there is one, and otherwise the lowest, preferring those without side reactions. Each saddle has a negative curvature in DFT, and was followed down on both sides. A lower path, or another reaction altogether, may exist. Any barrier between the gas and the path's start wasn't searched for in DFT. Beside those counts, a second search from 32 new starts, with another learned potential, offered DFT two further paths. The path that is given came from it. The lowest product was also sought by a second search, from new starts.", "clusters": "A value “on a cluster” is the slab's in HSE06-D3(BJ), plus the named method's less HSE06-D3(BJ)'s on CH12FGe4, which is cut from each structure around the reacting atoms, with H on its 9 cut bonds. A gas is its own cluster. Those runs are PySCF's, all-electron and scalar-relativistic (X2C), with density fitting and no counterpoise correction. The functionals are in x2c-TZVPPall with added diffuse functions, and the VV10 and rVV10 terms are evaluated on densities that were converged without them. CCSD(T) is on restricted Hartree–Fock orbitals in x2c-TZVPPall, with a frozen core, and without the empty natural orbitals that MP2 and HSE06 hardly fill. MP2 adds those orbitals and the step to x2c-QZVPPall with diffuse functions, without extrapolating. Whatever the cluster leaves out, such as most of a molecule's binding by dispersion, stays the hybrid's. As a test of the cut, the change from r²SCAN+rVV10 to HSE06-D3(BJ) in the barrier differs by 0.02 eV between cluster and slab, or 2% of that value. In six steps of deposition, ωB97M-V's values on a cluster lay a mean 0.07 eV (6%) from its values on the whole slab in our DFT code, mostly binding more, and 0.19 eV (25%) for one adsorption.", "zero_point_terms": "They are harmonic, from the vibrations of 9 atoms at and around the reacting bonds, with all the others held. DFT's are from central differences of 0.03 Å, which soften the turning of an X–H, so that a free H₂'s or HF's reads up to about 200i cm⁻¹. "}, "known_errors": ["For five abstractions of H from silanes and germane by H or Br atoms in the gas, whose measured activation energies are 0.03 to 0.22 eV, r²SCAN+rVV10 and HSE06-D3(BJ) gave no barrier, and CCSD(T) on r²SCAN+rVV10's paths was 67% too low, so all missed our mark. These checks, and any counts of repeated searches, are from calculations in our DFT code, another code. The quickest 26 of 28 steps that were searched afresh in both codes had the same sort of outcome, though in one a search found only a part of the path. Their r²SCAN+rVV10 barriers and other energies differed by a mean 0.018 eV (under 2%), and by at most 0.05 eV but for two reaction energies (0.13 and 0.28 eV), whose searches probably found different products. The other 2 weren't compared.", "In a random 44 steps with a whole barrier, a harder search from another seed moved that by a mean 0.04 eV (3%), and lowered no highest saddle by over 0.05 eV, but in two it found only a barrier 0.3 or 0.5 eV (5 or 48%) higher. Of eight with a partial or stray path, it lowered one by 1.05 eV (75% of those barriers' mean). Of 11 with no barrier, it gave a saddle in one. ", "Energies are electronic ones, extrapolated to no smearing, with no zero-point, thermal or entropy terms and no spin–orbit coupling. They hold for this slab and coverage, and the slab's size wasn't varied for this case."], "doubts": ["Semilocal DFT spreads an unpaired electron too widely, which usually lowers a radical's barriers, and can remove them."], "reacting_bonds": {"mechanism_searched": "The reacting Ge atom takes F from the molecule, whose rest leaves as a radical. Its taking H instead wasn't searched, and may be easier.", "site_and_mechanism": "directly", "bonds_to_form": ["Ge46–F76"], "bonds_to_break": ["F76–C72"]}, "outcome": "One saddle was found on the path.", "values": [{"quantity": "barrier", "definition": "The energy of the saddle less that of the path's start.", "eV": {"r²SCAN+rVV10": 0.96, "CCSD(T) on a cluster": 1.35, "HSE06-D3(BJ)": 1.2, "rev-vdW-DF2": 0.84, "RPBE": 0.84, "ωB97M-V on a cluster": 1.35}, "agreement": "The slab's 3 methods with dispersion span 0.36 eV, or 38% of r²SCAN+rVV10's value.", "zero_point_term_to_add_eV": {"r²SCAN+rVV10": -0.11}}, {"quantity": "saddle's energy from the gas", "definition": "The energy of the saddle less that of the reactants apart. It's negative where the saddle lies below the gas's level.", "eV": {"r²SCAN+rVV10": 0.81, "CCSD(T) on a cluster": 1.21, "HSE06-D3(BJ)": 1.06, "rev-vdW-DF2": 0.7, "RPBE": 0.92, "ωB97M-V on a cluster": 1.21}, "agreement": "The slab's 3 methods with dispersion agree on the sign, and span 0.36 eV, or 44% of r²SCAN+rVV10's value. RPBE, without dispersion, has the same sign as r²SCAN+rVV10.", "zero_point_term_to_add_eV": {"r²SCAN+rVV10": -0.09}}, {"quantity": "reverse barrier", "definition": "The energy of the saddle less that of the path's end.", "eV": {"r²SCAN+rVV10": 0.94, "CCSD(T) on a cluster": 1.24, "HSE06-D3(BJ)": 0.99, "rev-vdW-DF2": 0.57, "RPBE": 0.77, "ωB97M-V on a cluster": 1.18}, "agreement": "The slab's 3 methods with dispersion span 0.42 eV, or 45% of r²SCAN+rVV10's value.", "zero_point_term_to_add_eV": {"r²SCAN+rVV10": 0.09}}, {"quantity": "largest rise", "definition": "Each method's own largest rise from one state to a later one, between the reactants and the products, among the states that it calculated. In r²SCAN+rVV10 it's from the path's start to the saddle.", "eV": {"r²SCAN+rVV10": 0.96, "CCSD(T) on a cluster": 1.35, "HSE06-D3(BJ)": 1.2, "rev-vdW-DF2": 0.84, "RPBE": 0.92, "ωB97M-V on a cluster": 1.35}, "agreement": "The slab's 3 methods with dispersion span 0.36 eV, or 38% of r²SCAN+rVV10's value.", "zero_point_term_to_add_eV": {"r²SCAN+rVV10": -0.11}}, {"quantity": "adsorption energy", "definition": "The energy of the path's start less that of the reactants apart. It's negative where the gas binds, before it reacts. Only places near the reacting sites were searched.", "eV": {"r²SCAN+rVV10": -0.15, "CCSD(T) on a cluster": -0.13, "HSE06-D3(BJ)": -0.14, "rev-vdW-DF2": -0.15, "RPBE": 0.08, "ωB97M-V on a cluster": -0.14}, "agreement": "The slab's 3 methods with dispersion agree on the sign, and span 0.01 eV, or 7% of r²SCAN+rVV10's value. RPBE, without dispersion, has the opposite sign to r²SCAN+rVV10.", "zero_point_term_to_add_eV": {"r²SCAN+rVV10": 0.02}}, {"quantity": "reaction energy", "definition": "The energy of the products apart less that of the reactants apart. It's negative where the step releases energy. The surface after was relaxed from this path's end, and may not be in its lowest form.", "eV": {"r²SCAN+rVV10": -0.11, "CCSD(T) on a cluster": -0.01, "HSE06-D3(BJ)": 0.09, "rev-vdW-DF2": 0.17, "RPBE": 0.15, "ωB97M-V on a cluster": 0.05}, "agreement": "The slab's 3 methods with dispersion disagree on the sign, and span 0.28 eV, or 255% of r²SCAN+rVV10's value. RPBE, without dispersion, has the opposite sign to r²SCAN+rVV10. ωB97M-V on a cluster has the opposite sign to r²SCAN+rVV10.", "zero_point_term_to_add_eV": {"r²SCAN+rVV10": -0.19}}, {"quantity": "reaction energy before anything leaves", "definition": "The energy of the path's end less that of the reactants apart.", "eV": {"r²SCAN+rVV10": -0.13, "CCSD(T) on a cluster": -0.02, "HSE06-D3(BJ)": 0.07, "rev-vdW-DF2": 0.13, "RPBE": 0.15, "ωB97M-V on a cluster": 0.03}, "agreement": "The slab's 3 methods with dispersion disagree on the sign, and span 0.26 eV, or 200% of r²SCAN+rVV10's value. RPBE, without dispersion, has the opposite sign to r²SCAN+rVV10. ωB97M-V on a cluster has the opposite sign to r²SCAN+rVV10.", "zero_point_term_to_add_eV": {"r²SCAN+rVV10": -0.17}}, {"quantity": "desorption energy of what leaves", "definition": "The energy of the products apart less that of the path's end. It includes the surface's relaxation afterwards, and no barrier to it was searched for.", "eV": {"r²SCAN+rVV10": 0.02, "CCSD(T) on a cluster": 0.02, "HSE06-D3(BJ)": 0.03, "rev-vdW-DF2": 0.05, "RPBE": 0.0, "ωB97M-V on a cluster": 0.02}, "agreement": "The slab's 3 methods with dispersion agree on the sign, and span 0.03 eV.", "zero_point_term_to_add_eV": {"r²SCAN+rVV10": -0.02}}], "rate_constants": {"about": "log₁₀ of rates in s⁻¹ over one saddle at one site, by harmonic transition-state theory. Each takes its method's energies, and r²SCAN+rVV10's quantum vibrations of the atoms that the zero-point terms cover, with those under 50 cm⁻¹ raised to that. The spread is that of the methods with dispersion. It isn't the whole error, since tunnelling, other paths, anharmonic motion and the other atoms' entropy are left out. None is given where a barrier is too low for the theory, or from a molecule that the method binds by under 3kT. They haven't been checked against measurements, and aren't rates of growth or etching.", "tables": [{"of": "From the gas over the saddle. It's for a free site and an ideal gas at 1 Torr, and holds while adsorbed molecules mostly desorb again. None is given where they would mostly fill the site.", "rates": [{"celsius": 25, "log10_per_second": {"r²SCAN+rVV10": -9.2, "CCSD(T) on a cluster": -16.0, "HSE06-D3(BJ)": -13.4, "rev-vdW-DF2": -7.3, "RPBE": -11.1, "ωB97M-V on a cluster": -16.0}, "spread_in_decades": 8.7}, {"celsius": 250, "log10_per_second": {"r²SCAN+rVV10": -3.4, "CCSD(T) on a cluster": -7.3, "HSE06-D3(BJ)": -5.8, "rev-vdW-DF2": -2.3, "RPBE": -4.5, "ωB97M-V on a cluster": -7.2}, "spread_in_decades": 5.0}, {"celsius": 600, "log10_per_second": {"r²SCAN+rVV10": 0.0, "CCSD(T) on a cluster": -2.3, "HSE06-D3(BJ)": -1.4, "rev-vdW-DF2": 0.7, "RPBE": -0.7, "ωB97M-V on a cluster": -2.3}, "spread_in_decades": 3.0}]}, {"of": "From the path's start over the saddle. The molecule can desorb instead, so this doesn't rank gases by how readily they react.", "rates": [{"celsius": 25, "log10_per_second": {"r²SCAN+rVV10": -2.2, "CCSD(T) on a cluster": -8.7, "HSE06-D3(BJ)": -6.3, "rev-vdW-DF2": -0.2, "RPBE": null, "ωB97M-V on a cluster": -8.8}, "spread_in_decades": 8.6}]}]}, "notes": ["A separate search over sites and conformers found no product of this equation alone that lies more than 0.05 eV below this path's."], "states": {"about": "All of these are r²SCAN+rVV10's, unless a key names another method. An atom's number is its place in the cell, and a bonded neighbour is any atom within about 1.3 times the sum of the covalent radii, which at a saddle can be a mere contact. Energies count from the surface before the step, with any arriving gas far away. An imaginary wavenumber is from DFT's curvature along a direction that the optimiser's model gave, so its size is roughly a lower limit. Stiff vibrations are the harmonic ones above 1300 cm⁻¹, of the atoms around the reacting bonds alone. An atom's moment is that within its Voronoi cell. A slab's gap and edges are those of the whole thin slab at its k-points, surface states and underside included, so they aren't the material's own. Those points omit Γ, so they can overstate even the slab's gap, and serve only to compare states. Where a molecule has no bound empty level, its LUMO is a state of its box. The dipole is the whole cell's, and is positive where its positive end is on top. Bader's charges are left out where their basins were doubtful, and on a slab with covalent bonds between like atoms, where their signs can mislead. Hirshfeld's are on another scale, and are usually several times smaller. ", "in_order": [{"state": "the surface before the step", "is": "a minimum", "bonded_neighbours_Å": {"Ge46": "Ge39 2.44, Ge40 2.44, Ge37 2.44"}, "hirshfeld_charges_e": {"Ge46": 0.01}, "moments_muB": {"cell": 1.0, "Ge46": 0.6}, "gap_eV": {"r²SCAN+rVV10": 0.54, "HSE06-D3(BJ)": 0.88}, "band_edges_from_the_vacuum_eV": {"r²SCAN+rVV10": {"highest_filled": -4.71, "lowest_empty": -4.17}, "HSE06-D3(BJ)": {"highest_filled": -4.88, "lowest_empty": -4.0}}, "dipole_e_Å": -0.03}, {"state": "the arriving gas", "is": "a molecule of CH₃F", "lengths_Å": {"F76–C72": 1.39}, "stiff_vibrations_per_cm": [1467, 1481, 1483, 3018, 3108, 3110], "bonded_neighbours_Å": {"C72": "H75 1.09, H73 1.09, H74 1.09, F76 1.39", "F76": "C72 1.39"}, "hirshfeld_charges_e": {"C72": 0.0, "F76": -0.14}, "homo_lumo_gap_eV": {"r²SCAN+rVV10": 8.3, "HSE06-D3(BJ)": 9.04}}, {"state": "the path's start", "is": "a minimum", "energy_eV": -0.15, "lengths_Å": {"Ge46–F76": 3.35, "F76–C72": 1.39}, "stiff_vibrations_per_cm": [1465, 1476, 1478, 3019, 3110, 3115], "bonded_neighbours_Å": {"Ge46": "Ge39 2.44, Ge40 2.44, Ge37 2.44", "C72": "H75 1.09, H74 1.09, H73 1.09, F76 1.39", "F76": "C72 1.39"}, "hirshfeld_charges_e": {"Ge46": 0.03, "C72": 0.0, "F76": -0.12}, "moments_muB": {"cell": 1.0, "Ge46": 0.57}, "gap_eV": {"r²SCAN+rVV10": 0.6, "HSE06-D3(BJ)": 0.94}, "dipole_e_Å": 0.23}, {"state": "the saddle", "is": "a saddle", "energy_eV": 0.81, "lengths_Å": {"Ge46–F76": 2.07, "F76–C72": 1.76}, "angles_deg": {"C72–F76–Ge46": 179}, "imaginary_wavenumber_per_cm": 633, "stiff_vibrations_per_cm": [1417, 1422, 3103, 3269, 3270], "bonded_neighbours_Å": {"Ge46": "F76 2.07, Ge39 2.44, Ge40 2.44, Ge37 2.44", "C72": "H74 1.08, H73 1.08, H75 1.08, F76 1.76", "F76": "C72 1.76, Ge46 2.07"}, "hirshfeld_charges_e": {"Ge46": 0.1, "C72": -0.03, "F76": -0.17}, "moments_muB": {"cell": 1.0, "C72": 0.31, "Ge46": 0.28}, "gap_eV": {"r²SCAN+rVV10": 0.81, "HSE06-D3(BJ)": 1.05}, "dipole_e_Å": 0.25}, {"state": "the path's end", "is": "a minimum", "energy_eV": -0.13, "lengths_Å": {"Ge46–F76": 1.77, "F76–C72": 3.14}, "stiff_vibrations_per_cm": [1390, 1393, 3099, 3282, 3284], "bonded_neighbours_Å": {"Ge46": "F76 1.77, Ge40 2.44, Ge39 2.44, Ge37 2.44", "C72": "H75 1.08, H74 1.08, H73 1.08", "F76": "Ge46 1.77"}, "hirshfeld_charges_e": {"Ge46": 0.17, "C72": -0.12, "F76": -0.25}, "moments_muB": {"cell": 1.0, "C72": 0.73}, "gap_eV": {"r²SCAN+rVV10": 1.48, "HSE06-D3(BJ)": 1.82}, "dipole_e_Å": -0.26}, {"state": "the surface after the step", "is": "a minimum", "lengths_Å": {"Ge46–F76": 1.77}, "bonded_neighbours_Å": {"Ge46": "F76 1.77, Ge40 2.44, Ge39 2.44, Ge37 2.44", "F76": "Ge46 1.77"}, "hirshfeld_charges_e": {"Ge46": 0.17, "F76": -0.26}, "gap_eV": {"r²SCAN+rVV10": 1.48, "HSE06-D3(BJ)": 1.81}, "band_edges_from_the_vacuum_eV": {"r²SCAN+rVV10": {"highest_filled": -4.99, "lowest_empty": -3.51}, "HSE06-D3(BJ)": {"highest_filled": -5.17, "lowest_empty": -3.36}}, "dipole_e_Å": -0.22}, {"state": "the leaving gas", "is": "a molecule of CH₃", "stiff_vibrations_per_cm": [1394, 1396, 3105, 3289, 3291], "bonded_neighbours_Å": {"C72": "H75 1.08, H74 1.08, H73 1.08"}, "hirshfeld_charges_e": {"C72": -0.12}, "moments_muB": {"molecule": 1.0, "C72": 0.74}, "homo_lumo_gap_eV": {"r²SCAN+rVV10": 3.83, "HSE06-D3(BJ)": 4.4}}]}, "structures": {"about": "Positions in Å of the reacting groups and the atoms that hold them, with the vacuum along +z. The minima and saddles are r²SCAN+rVV10's. The slab is periodic in its plane, so two bonded atoms may be printed a cell apart.", "the path's start": "Ge37 2.01 8.08 14.07; Ge39 4.00 4.63 14.11; Ge40 6.00 8.08 14.07; Ge46 4.01 6.94 14.90; C72 4.04 3.92 18.55; H73 3.97 2.95 18.04; H74 3.18 4.08 19.20; H75 4.97 3.98 19.12; F76 4.06 4.92 17.58", "the saddle": "Ge37 2.00 8.08 14.07; Ge39 4.00 4.62 14.06; Ge40 6.00 8.08 14.08; Ge46 4.00 6.92 14.85; C72 3.94 6.81 18.67; H73 3.71 5.76 18.82; H74 3.15 7.52 18.88; H75 4.95 7.12 18.90; F76 3.98 6.88 16.92", "the path's end": "Ge37 1.98 8.10 14.06; Ge39 4.00 4.59 14.06; Ge40 6.03 8.10 14.06; Ge46 4.00 6.93 14.76; C72 3.96 6.90 19.67; H73 3.73 5.84 19.59; H74 3.17 7.63 19.65; H75 4.99 7.22 19.66; F76 4.00 6.92 16.53"}, "run_times": ["search for the step's paths with the learned potential PET-MAD and D3(BJ) (76 atoms): 3,705 s on 16 vCPUs (AMD EPYC).", "starts for a second search with the learned potential PET-MAD and D3(BJ) (76 atoms): 163 s on 8 vCPUs (Intel Xeon).", "searches for saddles and their ends with a learned potential, and not DFT (76 atoms): 18 s on one shared H100.", "single points on a second search's paths with the learned potential PET-MAD and D3(BJ) (76 atoms): 74 s on 4 vCPUs (AMD EPYC).", "search for the lowest product with the learned potential PET-MAD and D3(BJ) (76 atoms): 89 s on 16 vCPUs (AMD EPYC).", "first guesses at the step's saddles with the learned potential PET-MAD and D3(BJ) (76 atoms): 196 s on 16 vCPUs (AMD EPYC).", "relaxations with a learned potential, and not DFT (72 atoms): 4 s on one shared H100.", "checks of the proposed structures with the learned potential PET-MAD and D3(BJ) (76 atoms): 39 s on 8 vCPUs (AMD EPYC).", "single points of a molecule or a capped cluster in HSE06-D3(BJ), ωB97M-V, r²SCAN+rVV10, in a triple-zeta basis, in PySCF, 7 runs (4 to 18 atoms): 17 to 441 s each on 8 vCPUs (AMD EPYC, Intel Xeon).", "CCSD(T) of a molecule or a capped cluster in a triple-zeta basis, with MP2 in a quadruple-zeta one, in PySCF, 2 runs (13 to 14 atoms): 481 to 1,848 s each on 16 vCPUs (AMD EPYC).", "CCSD(T) of a molecule or a capped cluster in a triple-zeta basis, with MP2 in a quadruple-zeta one, in PySCF, 2 runs (4 to 5 atoms): 13 to 16 s each on 8 vCPUs (AMD EPYC, Intel Xeon).", "CCSD(T) of a molecule or a capped cluster in a triple-zeta basis, with MP2 in a quadruple-zeta one, in PySCF, 3 runs (18 atoms): 3,666 to 6,617 s each on 32 vCPUs (AMD EPYC, Intel Xeon)."]}